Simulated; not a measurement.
{"formula": "Mo2TeSe3", "space_group": "Pm", "property": "relaxed structure and formation energy", "method": {"name": "r²SCAN+rVV10", "program": "dft", "known_error": "On layered crystals in our tests, it missed measured formation enthalpies by 0.08 eV per atom and volumes by 1.9% on average. Its competing phases and elements may have used any of our builds. Put on one zero, their energies agreed within 0.13 meV per atom in nine of ten, but about one magnetic run in fifty ended in another state."}, "notes": ["A learned potential took the relaxation's first steps, and DFT finished it. No distortion of lower symmetry was looked for, except any that an order of spins or orbitals brings, so the crystal may be unstable against one.", "The values with spin–orbit coupling rest on a further run, with no atom moved. All the others leave it out.", "The hull is built from a list of measured and predicted phases of these elements, in the same method. Most of those were relaxed by a learned potential and then loosely by DFT, which in a few left the potential's cell as it was.", "In our tests the cohesive energies of 22 transition metals missed by 0.4 eV per atom on average, and a compound carries its elements' errors in proportion.", "A label such as Mo1 counts that element's sites, in the structure's order.", "The formation energy is relative to bcc Mo, trigonal Te and trigonal Se."], "caution": "Some of these results are doubtful; see the notes after them.", "structure": {"cell": {"a": 6.098, "b": 3.322, "c": 6.684, "beta": 89.74}, "sites": [["Mo", "1a", 0, 0, 0], ["Mo", "1b", 0.3684, 0.5, 0.0253], ["Te", "1a", 0.6171, 0, 0.768], ["Se", "1a", 0.2681, 0, 0.2884], ["Se", "1b", 0.1038, 0.5, 0.7382], ["Se", "1b", 0.7592, 0.5, 0.2085]], "relaxed_in": "r²SCAN+rVV10", "before_relaxation": {"source": "a calculated one from the Open Quantum Materials Database", "space_group": "Pm", "cell": {"a": 6.134, "b": 3.323, "c": 6.869, "beta": 90.78}, "sites": [["Mo", "1a", 0, 0, 0], ["Mo", "1b", 0.37, 0.5, 0.0269], ["Te", "1a", 0.6136, 0, 0.775], ["Se", "1a", 0.2708, 0, 0.285], ["Se", "1b", 0.1021, 0.5, 0.7427], ["Se", "1b", 0.7624, 0.5, 0.206]]}}, "values": {"formation_energy_eV_per_atom": -0.569, "energy_above_hull_meV_per_atom": 73, "cohesive_energy_eV_per_atom": 4.34, "band_gap_eV": 0.0, "states_at_fermi_level_per_eV_per_atom": 0.12, "unenhanced_sommerfeld_coefficient_mJ_per_K2_per_mol_of_atoms": 0.29, "density_g_per_cm3": 6.82, "volume_Å3_per_atom": 22.56, "magnetic_order": "none", "formation_energy_with_spin_orbit_eV_per_atom": -0.568, "band_gap_with_spin_orbit_eV": 0.0, "states_at_fermi_level_with_spin_orbit_per_eV_per_atom": 0.12, "dimensions_of_bonding": 2, "is_polar": true, "nearest_neighbours_Å": {"Mo–Se": 2.49, "Mo–Te": 2.81}, "neighbours": {"Mo1": "5 Se (2 at 2.49, 1 at 2.53 and 2 at 2.61 Å), 4 Mo (2 at 2.80 and 2 at 3.32 Å) and 1 Te at 2.81 Å [MoSe₅Te octahedron, angles 79 to 112°]", "Mo2": "4 Se (2 at 2.49, 1 at 2.51 and 1 at 2.68 Å), 4 Mo (2 at 2.80 and 2 at 3.32 Å) and 2 Te at 2.83 Å [MoSe₄Te₂ octahedron, angles 72 to 112°]", "Te": "3 Mo (1 at 2.81 and 2 at 2.83 Å) and 2 Te at 3.32 Å", "Se1": "3 Mo (2 at 2.49 and 1 at 2.53 Å)", "Se2": "3 Mo (2 at 2.49 and 1 at 2.51 Å)", "Se3": "3 Mo (2 at 2.61 and 1 at 2.68 Å)"}, "lowest_mixture_of_other_formulas": [{"formula": "MoSe2", "space_group": "R3m", "share_of_atoms": 0.75, "formation_energy_eV_per_atom": -0.754, "structure_is_from": "the Materials Project"}, {"formula": "MoTe2", "space_group": "P6_3/mmc", "share_of_atoms": 0.25, "formation_energy_eV_per_atom": -0.306, "structure_is_from": "the Materials Project"}], "energy_above_that_mixture_meV_per_atom": 73}, "measured": ["Measured on TeMo2Se3 (alloy, P63/mmc): optical gap 1.42 eV (1 layer, photoluminescence peak)."], "notes_on_the_results": {"notes": ["The states at the Fermi level are averaged over about 0.1 eV. Its bands overlap so little that this average may be what gives it most of them, so they and the Sommerfeld coefficient are only rough.", "Through its 1 Te and 5 Se, Mo1 shares edges with 6 Mo. Through its 2 Te and 4 Se, Mo2 shares edges with 6 Mo.", "The strongest bonds, judged by their lengths, form layers, and the shortest contact between those is Se–Se at 3.57 Å.", "Another structure of this formula, one from the Materials Project in space group P3m1, lies 52 meV per atom below the crystal. That structure has a formation energy of −0.621 eV per atom and 21.8 Å³ per atom, and is listed with 6 atoms in its primitive cell. On its own mesh of k-points, that structure's gap is 0.8 eV in r²SCAN+rVV10 (a full calculation, which looks between those k-points, may find it up to 1 eV narrower, or closed).", "No lower state came from starting with parallel spins.", "It has no gap, as the valence and conduction bands overlap, by at least 0.15 eV.", "With spin–orbit coupling it has no gap, as the valence and conduction bands overlap by at least 0.20 eV. Without it there is none, as they overlap by at least 0.15 eV. The two overlaps come from different k-points, so a change in them needn't all be the coupling's.", "Its bands, in r²SCAN+rVV10, touch or overlap only slightly, and that functional can close a real gap."]}, "run_times": {"relaxation_and_ground_state": ["The learned potential PET-MAD, first guess at the structure, which DFT may not use (6 atoms): 18 s on 4 vCPUs (AMD EPYC).", "r²SCAN+rVV10 single point, 2 runs (6 atoms): 7 s (252 k-points, light settings) and 20 s (72 k-points, spin-polarised) on 4 vCPUs (AMD EPYC).", "r²SCAN+rVV10 single point, 2 runs (6 atoms, 252 k-points, spin-polarised, light settings): 11 to 14 s each on 16 vCPUs (AMD EPYC).", "r²SCAN+rVV10 relaxation, 2 runs (6 atoms): 18 s (270 k-points, 10 steps) and 28 s (660 k-points, 6 steps) on 16 vCPUs (AMD EPYC).", "r²SCAN+rVV10 single point with band energies, 2 runs (6 atoms, 336 k-points): 18 s (bands at 456 k-points) and 40 s (bands at 1,501 k-points) on 16 vCPUs (AMD EPYC).", "r²SCAN+rVV10 single point with band energies, 2 runs (6 atoms, 336 k-points): 11 s (bands at 24 k-points) and 16 s (bands at 15 k-points) on 4 vCPUs (AMD EPYC).", "r²SCAN+rVV10 single point with density of states (6 atoms, 180 k-points, 1,440-point k-mesh for the density of states): 10 s on 16 vCPUs (AMD EPYC).", "r²SCAN+rVV10+SOC single point with density of states (6 atoms, 180 k-points, 1,440-point k-mesh for the density of states): 33 s on 16 vCPUs (AMD EPYC).", "r²SCAN+rVV10+SOC single point with band energies (6 atoms, 180 k-points, bands at 14 k-points): 15 s on 16 vCPUs (AMD EPYC).", "Together these used 55 vCPU-minutes."]}}